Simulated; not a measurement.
{"formula": "Zr3Co2PtAl3", "space_group": "P-62m", "property": "magnetic ground state among collinear orders", "method": {"name": "r²SCAN", "program": "dft", "known_error": "On metals of V to Ni other than oxides and halides in our tests, it told rightly whether a magnet has a net moment or is an antiferromagnet in 82 of 96, made strong magnets' net moments 14% too large on average, and gave moments to 13 of 22 that have no magnetic order. Its competing phases and elements may have used any of our builds. Put on one zero, their energies agreed within 0.13 meV per atom in nine of ten, but about one magnetic run in fifty ended in another state."}, "notes": ["The moments are spins alone, and a site's is that within a sphere whose radius is about 0.4 of its atom's shortest bond.", "The values with spin–orbit coupling rest on a further run, with no atom moved and the spins started along c. All the others leave it out.", "r²SCAN puts the magnetic metals Cr, Fe and Co too low in energy beside many of their compounds, so one that has been made can seem unstable, most of all where that element is among its competing phases.", "Plain r²SCAN's moments in the antiferromagnetic metals that we tested were about right where the measured ones are large, but 1 to 2 μB too high where those are about 2 μB or less. Plain r²SCAN also gives moments, small or large, to many metals that have no magnetic order."], "caution": "Some of these results are doubtful; see the notes after them.", "structure": {"cell": {"a": 7.068, "c": 3.441}, "sites": [["Zr", "3f", 0.4091, 0, 0], ["Co", "2d", "1/3", "2/3", 0.5], ["Pt", "1a", 0, 0, 0], ["Al", "3g", 0.7352, 0, 0.5]], "relaxed_in": "r²SCAN", "starting_structure": "a calculated one from the Open Quantum Materials Database"}, "values": {"magnetic_order": "antiferromagnetic", "kind_of_order_is_decided_in_this_method": true, "net_moment_μB_per_formula_unit": 0.0, "site_moments_μB": {"Co": [1.13, -1.13]}, "with_spin_orbit": {"sizes_of_spin_moments_μB": {"Co": 1.11}}, "without_it_on_the_same_k_points": {"sizes_of_spin_moments_μB": {"Co": 1.13}}, "list_of_orders": [{"order": "the ground state's order (spins opposed in none of the Co–Co pairs at 3.43 Å and all at 4.08 Å)", "energy_meV_per_magnetic_atom": -45}, {"order": "spins opposed in none of the Co–Co pairs at 3.43 Å and 2/3 at 4.08 Å", "energy_meV_per_magnetic_atom": -27}, {"order": "spins opposed in none of the Co–Co pairs at 3.43 Å and 1/3 at 4.08 Å", "energy_meV_per_magnetic_atom": -11.7}, {"order": "parallel spins (0.8 μB on Co)", "energy_meV_per_magnetic_atom": 0}, {"order": "spins opposed in all of the Co–Co pairs at 3.43 Å and 2/3 at 4.08 Å (0.5 μB on Co)", "energy_meV_per_magnetic_atom": 47}]}, "ground_state": {"method": "r²SCAN", "program": "dft", "energy_above_hull_meV_per_atom": 19}, "notes_on_the_results": {"notes": ["By their coarse meshes of k-points, the list's energies can be several meV off.", "Spins are parallel out to 3.44 Å, and opposed in all of the Co–Co pairs at 4.08 Å and in all at 5.34 Å. The spins form alternating (100) layers, 2.0 to 4.1 Å apart.", "This is the lowest state found from 11 collinear starts. The list's distances and energies, per Co, are from rougher runs with fewer k-points, on the structure relaxed from parallel spins. With the two compared states relaxed and with the full k-points, this state lies 45 meV per Co below parallel spins. The list leaves out further states, from +12.3 up."]}}